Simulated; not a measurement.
{"formula": "Y4Mg3Pt2", "space_group": "P2/m", "property": "orbital make-up of the electronic states", "method": {"name": "r²SCAN, with Löwdin's projections of the states", "program": "our DFT code", "known_error": "In our tests on 61 crystals, our DFT code and VASP agreed within 0.05 eV on a centre and 1 point on a share nine times in ten, but another choice of orbitals often changes a share by 10 to 60% of itself, and typically moves a centre by 0.1 eV, or by 0.3 for an early metal's d and 0.7 for a metal's p."}, "notes": ["Our DFT code projects the states on free atoms' orbitals, made orthogonal by Löwdin's method, and our own script averages over energy, so counts and shares are approximate.", "A shell's centre is the mean energy of the middle 80% of its filled states, over all its element's atoms, and its marks are the means around their 10% and 90% points. Its count includes its share of the bonds, so a formally empty shell has one too.", "Energies are from the Fermi level, and states are counted down to −12 eV, or −17 for Y 4d. A shell may have gaps between its marks, so its centre is a mean and needn't be a level. Weight in a distant band can pull a mark far out, and the centre too.", "Densities of states are of both spins, and are converged to about 5%, except beside narrow peaks and in dips. Those at the Fermi level are averaged over about 0.1 eV, so beside a steep edge they take in its tail.", "The rest of the states lies in shells that aren't named, such as most elements' outer s, or in no orbital, as between the atoms. Most metals' empty p shells aren't projected on, so their neighbours' counts and shares take in part of that weight.", "The d shell of Y is wide enough to take in part of the neighbours' states, so its weight in the filled states and at the Fermi level can be too high.", "These states are calculated without spin–orbit coupling, which would split Pt 5d."], "values": {"filled_shells": {"Y 4d": {"electrons_per_atom": 2.3, "centre_eV": -1.83, "lower_mark_eV": -4.4, "upper_mark_eV": -0.2}, "Pt 5d": {"electrons_per_atom": 9.0, "centre_eV": -3.72, "lower_mark_eV": -4.6, "upper_mark_eV": -2.6}}, "states_at_the_fermi_level_per_eV_per_atom": 0.69, "mean_states_per_eV_per_atom_in_ranges_from_the_fermi_level": {"−1.5 to 0 eV": 0.57, "−0.3 to 0 eV": 0.71, "0 to 0.3 eV": 0.88, "0 to 1.5 eV": 0.65}, "shares_at_the_fermi_level_percent": {"Y 4d": 64, "Pt 5d": 3, "the rest": 33}, "states_at_the_fermi_level_per_eV_per_atom_of_its_element": {"Y 4d": 0.99, "Pt 5d": 0.11}}, "structure": {"cell": {"a": 7.559, "b": 3.728, "c": 8.422, "beta": 106.14}, "sites": [["Y", "2m", 0.0701, 0, 0.7149], ["Y", "2m", 0.3894, 0, 0.1705], ["Mg", "1b", 0, 0.5, 0], ["Mg", "2n", 0.3008, 0.5, 0.5121], ["Pt", "2n", 0.3275, 0.5, 0.8778]], "relaxed_in": "r²SCAN", "starting_structure": "a calculated one, made by putting other elements into a structure from the Materials Project or the Crystallography Open Database and relaxing it with the learned potential PET-OMat"}, "ground_state": {"method": "r²SCAN", "program": "our DFT code", "energy_above_hull_meV_per_atom": 46, "magnetic_order": "none"}, "notes_on_the_results": {"notes": ["Within 1.5 eV of the Fermi level the density of states, per eV and atom and averaged over about 0.1 eV, is highest (0.99) at +0.25 eV. It stays above half of that from −0.97 to +0.72 eV. Within 1.5 eV of the Fermi level it is lowest (0.29) at −1.45 eV."]}, "run_times": {"this_property": ["Our DFT code, r²SCAN single point with density of states (9 atoms, 250 k-points, 1,296-point k-mesh for the density of states): 35 s on 16 vCPUs (AMD EPYC)."]}}